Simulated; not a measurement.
{"formula": "Sc3Rh4As4", "space_group": "Immm", "property": "Bader charges", "method": {"name": "r²SCAN, with Bader's analysis of the density", "program": "our DFT code", "known_error": "In our tests on over 100 crystals, our DFT code's and VASP's mean charges of an element differed by 0.01 e in the median, and by about 0.3 e at most, in perchlorates, where our DFT code's match a calculation with all the electrons."}, "notes": ["Sites are numbered by element in the order of the structure's list, and are given only where an element's atoms differ by 0.05 e or more.", "A Bader charge is not an oxidation state: in a salt it's usually smaller, and in an alloy it also counts how the atoms share the space.", "Our own script averages the atoms' charges, and gives any maximum of the density on a bond between two like atoms of a non-metal or metalloid to those atoms.", "Electrons between the atoms, as in an electride, count as an atom's unless the density has a maximum there."], "values": {"mean_charges_e": {"Sc": 1.61, "Rh": -0.53, "As": -0.67}, "charges_of_unlike_sites_e": {"As1": -1.03, "As2": -0.32}, "mean_basin_volumes_Å3": {"Sc": 11.0, "Rh": 17.6, "As": 19.3}}, "structure": {"cell": {"a": 3.93, "b": 6.972, "c": 13.192}, "sites": [["Sc", "2a", 0, 0, 0], ["Sc", "4j", 0.5, 0, 0.3767], ["Rh", "8l", 0, 0.2953, 0.3242], ["As", "4h", 0, 0.2022, 0.5], ["As", "4i", 0, 0, 0.2184]], "relaxed_in": "r²SCAN", "starting_structure": "a calculated one from the Alexandria database"}, "ground_state": {"method": "r²SCAN", "program": "our DFT code", "energy_above_hull_meV_per_atom": 47, "magnetic_order": "none"}, "run_times": {"this_property": ["Our DFT code, r²SCAN single point with Bader charges (11 atoms, 540 k-points): 55 s on 4 vCPUs (AMD EPYC)."]}}